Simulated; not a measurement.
{"formula": "Sc3HfAl8", "space_group": "R3m", "property": "Bader charges", "method": {"name": "r²SCAN, with Bader's analysis of the density", "program": "our DFT code", "known_error": "In our tests on over 100 crystals, our DFT code's and VASP's mean charges of an element differed by 0.01 e in the median, and by about 0.3 e at most, in perchlorates, where our DFT code's match a calculation with all the electrons."}, "notes": ["Sites are numbered by element in the order of the structure's list, and are given only where an element's atoms differ by 0.05 e or more.", "A Bader charge is not an oxidation state: in a salt it's usually smaller, and in an alloy it also counts how the atoms share the space.", "Our own script averages the atoms' charges, and gives any maximum of the density on a bond between two like atoms of a non-metal or metalloid to those atoms.", "Electrons between the atoms, as in an electride, count as an atom's unless the density has a maximum there.", "The values leave out spin–orbit coupling."], "values": {"mean_charges_e": {"Sc": 1.37, "Hf": 0.84, "Al": -0.62}, "charges_of_unlike_sites_e": {"Al1": -0.52, "Al2": -0.71, "Al3": -0.65, "Al4": -0.59}, "mean_basin_volumes_Å3": {"Sc": 12.6, "Hf": 19.1, "Al": 19.5}}, "structure": {"cell": {"a": 5.316, "c": 26.062}, "sites": [["Sc", "3a", 0, 0, 0], ["Sc", "3a", 0, 0, 0.125], ["Sc", "3a", 0, 0, 0.5007], ["Hf", "3a", 0, 0, 0.6252], ["Al", "3a", 0, 0, 0.3127], ["Al", "3a", 0, 0, 0.8127], ["Al", "9b", 0.1671, 0.8329, 0.3953], ["Al", "9b", 0.1665, 0.8335, 0.8969]], "relaxed_in": "r²SCAN", "starting_structure": "a calculated one from the Alexandria database"}, "ground_state": {"method": "r²SCAN", "program": "our DFT code", "energy_above_hull_meV_per_atom": 2, "magnetic_order": "none"}, "run_times": {"this_property": ["Our DFT code, r²SCAN single point with Bader charges (12 atoms, 500 k-points): 43 s on 4 vCPUs (AMD EPYC)."]}}